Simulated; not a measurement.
{"formula": "Rb2PmPuTe4", "space_group": "P2/m", "property": "band gap", "method": {"name": "HSE06, without phonons or spin–orbit coupling", "program": "our DFT code", "known_error": "We have no test on such magnets, and in our tests on four magnetic dioxides of actinides HSE06 missed the measured gap by 0.3 eV on average."}, "notes": ["Whether the gap is direct is judged in the zone of the magnetic cell, which is twice as large as the crystal's primitive cell and folds its bands.", "Real 4f levels can lie within the gap, and absorb light below it.", "HSE06 with spin–orbit coupling isn't set up here for magnets.", "Spin–orbit coupling, which is left out, splits a partly filled f shell, and may change this gap markedly.", "The remaining notes are on the crystal's structure and ground state.", "Pm is calculated as trivalent, with its 4f electrons held in the core, so their moment and levels are left out. Its PAW file is pslibrary's, regenerated with an added f projector that was set by agreement with VASP.", "A partly filled 5f shell has several states in r²SCAN, and a calculation can end in one that is up to 0.1 eV per atom above the lowest, with another gap and another ranking of the magnetic orders.", "The ground state's values with spin–orbit coupling are our DFT code's without it, plus the changes that VASP finds in r²SCAN, since our DFT code can't add it with our PAW files that hold 4f electrons in the core.", "r²SCAN+rVV10 can choose the wrong magnetic order, or give one to a crystal that really has none."], "caution": "The crystal's structure or ground state is in some doubt; see the notes after the results.", "structure": {"cell": {"a": 7.929, "b": 4.619, "c": 8.818, "beta": 107.64}, "sites": [["Rb", "1a", 0, 0, 0], ["Rb", "1e", 0.5, 0.5, 0], ["Pm", "1f", 0, 0.5, 0.5], ["Pu", "1g", 0.5, 0, 0.5], ["Te", "2m", 0.236, 0, 0.7061], ["Te", "2n", 0.2659, 0.5, 0.2954]], "relaxed_in": "r²SCAN+rVV10", "starting_structure": "a calculated one from the Alexandria database"}, "values": {"band_gap_eV": 1.9, "gap_type": "direct", "least_direct_gap_eV": 1.9, "band_gap_with_spin_orbit_eV": null}, "ground_state": {"method": "r²SCAN+rVV10", "program": "our DFT code", "energy_above_hull_meV_per_atom": 0, "band_gap_eV": 0.76, "band_gap_with_spin_orbit_eV": 0.65, "magnetic_order_without_4f_moments": "antiferromagnetic"}, "notes_on_the_results": {"notes": ["The remaining notes are on the crystal's structure and ground state.", "The ground state's moments on plutonium are the spins alone, without the orbital moments that spin–orbit coupling brings. The real moments on plutonium, and their order, may be quite different, or they may vanish.", "The ground state's band edges weren't searched for again with spin–orbit coupling, so its gap with that may be too wide."]}, "run_times": {"this_property": ["Our DFT code, HSE06 single point with band energies, 2 runs (16 atoms, 16 k-points, bands at 7 k-points, spin-polarised): 16 to 76 min each on 32 vCPUs (Intel Xeon).", "Our DFT code, PBEsol+U single point, 2 runs (16 atoms, 6 k-points, spin-polarised): 41 s to 2.8 min each on 4 vCPUs (Intel Xeon).", "Our DFT code, PBEsol+U search for the lowest filling of the orbitals (16 atoms, 6 k-points, spin-polarised, light settings): 13 min on 4 vCPUs (Intel Xeon).", "Together these used 50 vCPU-hours."]}}